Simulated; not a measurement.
{"material": "amorphous Si₂Ta₂O₉ on GaAs", "family": "amorphous insulators on silicon, germanium and other cubic channels", "design": {"channel": "GaAs", "host": "Si", "guest": "Ta", "share": 0.5, "nitrogen": 0}, "what": "one cell of amorphous Si₂Ta₂O₉", "formula": "Ta16O72Si16", "method": "Quenched from the melt with the learned potential PET-MAD, which also gave the vibrations, and relaxed with its cell in r²SCAN (our DFT code). The gap with vibrations is from one snapshot, so its difference from the gap at rest is noisy. A gap is at Γ. It passes over one filled level for every 20 anions, and up to as many empty ones that are spread over fewer than ten atoms. The optical permittivity is from r²SCAN in VASP.", "check_against_measurements": {"summary": "This method failed its check, against internal photoemission from one group on 12 channels and photoemission from seven groups on silicon. Between channels, a change in the insulator's conduction edge over the channel's valence edge was 0.68 eV off (root mean square), where 0.5 was allowed and predicting no change gives 0.70. A change of insulator was 0.69 eV off for electrons, against 0.64, and 0.87 for holes, against 0.92. Without silica, both were about twice as far off as predicting no change. Against internal photoemission, the conduction edges of insulators other than silica lay 0.5 eV too low on silicon, on average, and 0.5 eV too high on germanium. Barriers for holes were 0.7 eV too high on average, and Al₂O₃'s and HfO₂'s on silicon 0.9 to 2.3 eV too high. Nine of the alloy channels weren't compared, SiGe among them. The channel's gap, which the barrier for electrons subtracts, is unchecked, as are the density, the permittivity and the bonds.", "properties": {}}, "caveats": ["By our own rule, a cell is partly crystallised if its cations' strongest Bragg peak is over half a perfect crystal's. Glassy ones have 0.15 to 0.4 of it, and some lie between.", "The hybrid's gaps of these glasses can miss those of real films by about 2 eV either way. Silica's is 9.9 eV against a measured 8.9 (Afanas'ev and Stesmans, 2000)."], "quench_ps": 13.8, "partly_crystallised": false, "density_g_cm3": 4.81, "optical_permittivity_zz": 3.076, "gap_ev": {"r2scan": 4.114, "hse06": 5.258, "dielectric_dependent_pbe0": 6.761, "dielectric_dependent_pbe0_with_vibrations": 6.472}, "cations": {"Si": {"anions_around": 4.0, "median_bond_angstrom": 1.621}, "Ta": {"anions_around": 5.375, "median_bond_angstrom": 1.926}}, "largest_force_left_ev_angstrom": 0.062, "structure_from_learned_potential": {"lattice_angstrom": [[11.608, 0.0, 0.0], [0.0, 11.608, 0.0], [0.0, 0.0, 11.608]], "sites_fractional": [["O", 0.0131, 0.2151, 0.76], ["O", 0.3329, 0.1428, 0.2677], ["O", 0.5124, 0.7695, 0.298], ["O", 0.3377, 0.1685, 0.675], ["O", 0.6855, 0.6278, 0.2581], ["O", 0.3275, 0.6883, 0.1014], ["O", 0.6862, 0.3888, 0.1228], ["O", 0.6014, 0.5767, 0.781], ["Ta", 0.3624, 0.0702, 0.5461], ["O", 0.3969, 0.6013, 0.8876], ["Ta", 0.2073, 0.23, 0.3272], ["O", 0.9305, 0.7697, 0.9482], ["O", 0.0665, 0.1565, 0.3631], ["Ta", 0.4926, 0.1245, 0.3003], ["Ta", 0.22, 0.787, 0.5477], ["O", 0.1868, 0.2979, 0.9429], ["Si", 0.8414, 0.8493, 0.8677], ["O", 0.3128, 0.5701, 0.2929], ["O", 0.1981, 0.7947, 0.8882], ["O", 0.2594, 0.9474, 0.5569], ["Si", 0.9901, 0.1156, 0.4734], ["Si", 0.9866, 0.9098, 0.6472], ["Ta", 0.0277, 0.6869, 0.0452], ["O", 0.6888, 0.2507, 0.5346], ["O", 0.2148, 0.3864, 0.3752], ["O", 0.8942, 0.6884, 0.3591], ["Si", 0.2663, 0.8108, 0.1356], ["O", 0.0225, 0.03, 0.5811], ["O", 0.2849, 0.4647, 0.082], ["O", 0.5393, 0.7855, 0.7505], ["Si", 0.2101, 0.5262, 0.3753], ["O", 0.9017, 0.4674, 0.3685], ["O", 0.8875, 0.8565, 0.5562], ["O", 0.4395, 0.9728, 0.3952], ["O", 0.8684, 0.3733, 0.6798], ["O", 0.1527, 0.0255, 0.9012], ["Si", 0.4069, 0.8411, 0.3561], ["O", 0.4932, 0.0111, 0.6406], ["O", 0.421, 0.4174, 0.7833], ["Si", 0.3472, 0.5627, 0.1581], ["O", 0.5077, 0.3962, 0.5541], ["O", 0.7695, 0.9971, 0.1935], ["O", 0.4835, 0.5266, 0.164], ["Ta", 0.8937, 0.4606, 0.5404], ["Ta", 0.8114, 0.737, 0.4932], ["Si", 0.9567, 0.578, 0.3001], ["Si", 0.2483, 0.9245, 0.9111], ["O", 0.2913, 0.9126, 0.0447], ["O", 0.543, 0.9334, 0.9558], ["O", 0.2547, 0.1713, 0.4706], ["Ta", 0.2508, 0.6484, 0.8285], ["O", 0.1974, 0.2775, 0.1648], ["Ta", 0.5548, 0.2879, 0.0502], ["Ta", 0.5146, 0.937, 0.7953], ["O", 0.6287, 0.1515, 0.0187], ["O", 0.9777, 0.1705, 0.0037], ["O", 0.6614, 0.1434, 0.3306], ["O", 0.0921, 0.825, 0.6619], ["O", 0.5385, 0.0142, 0.1881], ["O", 0.5581, 0.4268, 0.9496], ["O", 0.7271, 0.472, 0.53], ["O", 0.8059, 0.1473, 0.6966], ["Ta", 0.6598, 0.9769, 0.0685], ["Si", 0.6344, 0.3722, 0.5021], ["O", 0.8916, 0.0492, 0.4012], ["O", 0.6554, 0.0147, 0.7734], ["O", 0.5156, 0.2665, 0.2059], ["O", 0.9462, 0.5976, 0.1581], ["O", 0.0936, 0.5695, 0.3159], ["Si", 0.1816, 0.4783, 0.6114], ["O", 0.1175, 0.599, 0.9545], ["O", 0.3052, 0.8511, 0.2602], ["O", 0.3665, 0.7691, 0.4656], ["O", 0.9468, 0.2327, 0.5373], ["O", 0.756, 0.7531, 0.8089], ["O", 0.3927, 0.2729, 0.0205], ["O", 0.5519, 0.2261, 0.7112], ["Ta", 0.6532, 0.1155, 0.6375], ["O", 0.6867, 0.7072, 0.5979], ["O", 0.4763, 0.1687, 0.4637], ["Si", 0.6437, 0.7643, 0.2559], ["O", 0.2713, 0.3757, 0.613], ["Ta", 0.4185, 0.313, 0.6631], ["O", 0.9159, 0.9173, 0.7692], ["O", 0.6861, 0.0093, 0.5145], ["O", 0.2966, 0.7125, 0.6949], ["O", 0.3516, 0.954, 0.8239], ["O", 0.6142, 0.3977, 0.3639], ["Ta", 0.6212, 0.4809, 0.2308], ["Si", 0.6491, 0.7006, 0.7342], ["Ta", 0.7452, 0.0134, 0.3567], ["Si", 0.5006, 0.5084, 0.8534], ["O", 0.6579, 0.8161, 0.1302], ["Si", 0.2663, 0.3265, 0.0549], ["O", 0.2241, 0.5726, 0.5096], ["O", 0.1222, 0.7763, 0.4341], ["O", 0.719, 0.829, 0.3628], ["O", 0.1259, 0.7814, 0.1298], ["O", 0.0561, 0.4438, 0.5641], ["Si", 0.9056, 0.2392, 0.6747], ["O", 0.8958, 0.617, 0.5723], ["Ta", 0.0844, 0.1758, 0.9011], ["O", 0.171, 0.5349, 0.739], ["O", 0.779, 0.9336, 0.9581]]}, "structure_after_r2scan": {"lattice_angstrom": [[12.334, 0.162, 0.262], [0.162, 10.99, 0.107], [0.262, 0.107, 11.462]], "sites_fractional": [["O", 0.0255, 0.2197, 0.7578], ["O", 0.3327, 0.1766, 0.2789], ["O", 0.5015, 0.7806, 0.3272], ["O", 0.3523, 0.2085, 0.6755], ["O", 0.649, 0.6071, 0.2807], ["O", 0.3312, 0.6947, 0.0981], ["O", 0.653, 0.4048, 0.0839], ["O", 0.6115, 0.5697, 0.8165], ["Ta", 0.3468, 0.084, 0.5696], ["O", 0.3917, 0.5814, 0.8799], ["Ta", 0.1925, 0.2342, 0.3345], ["O", 0.9387, 0.7767, 0.9512], ["O", 0.0634, 0.1425, 0.3628], ["Ta", 0.4773, 0.1288, 0.3085], ["Ta", 0.1976, 0.8129, 0.5573], ["O", 0.2046, 0.3023, 0.9428], ["Si", 0.8383, 0.84, 0.8779], ["O", 0.3003, 0.5878, 0.2969], ["O", 0.1864, 0.7868, 0.9105], ["O", 0.2401, 0.9678, 0.6112], ["Si", 0.9738, 0.1067, 0.4629], ["Si", 0.9557, 0.8835, 0.6352], ["Ta", 0.0514, 0.6957, 0.0307], ["O", 0.7325, 0.2624, 0.5341], ["O", 0.1876, 0.4034, 0.3637], ["O", 0.8726, 0.6638, 0.335], ["Si", 0.2619, 0.8153, 0.1451], ["O", 0.9894, 0.0123, 0.5717], ["O", 0.2808, 0.4624, 0.097], ["O", 0.5618, 0.7855, 0.7522], ["Si", 0.1937, 0.551, 0.3721], ["O", 0.9548, 0.4433, 0.3558], ["O", 0.8711, 0.8272, 0.5424], ["O", 0.4128, 0.9894, 0.4087], ["O", 0.8838, 0.3854, 0.6794], ["O", 0.1614, 0.0296, 0.8864], ["Si", 0.3899, 0.8478, 0.3707], ["O", 0.4648, 0.9946, 0.6445], ["O", 0.4603, 0.4603, 0.7033], ["Si", 0.3467, 0.5636, 0.1641], ["O", 0.5623, 0.4124, 0.4857], ["O", 0.7399, 0.9977, 0.2073], ["O", 0.4705, 0.5191, 0.1748], ["Ta", 0.9404, 0.4401, 0.5284], ["Ta", 0.8077, 0.687, 0.4904], ["Si", 0.9697, 0.5742, 0.2852], ["Si", 0.2446, 0.92, 0.9194], ["O", 0.2744, 0.929, 0.0551], ["O", 0.5405, 0.9236, 0.9621], ["O", 0.2368, 0.1732, 0.4793], ["Ta", 0.2506, 0.6303, 0.832], ["O", 0.1815, 0.2631, 0.1655], ["Ta", 0.537, 0.2833, 0.0443], ["Ta", 0.5064, 0.9363, 0.7946], ["O", 0.6196, 0.1466, 0.0173], ["O", 0.9996, 0.1801, 0.0083], ["O", 0.6252, 0.1154, 0.3668], ["O", 0.0605, 0.7985, 0.6577], ["O", 0.5205, 0.0266, 0.188], ["O", 0.5207, 0.3819, 0.9094], ["O", 0.775, 0.4929, 0.4937], ["O", 0.8196, 0.1579, 0.7252], ["Ta", 0.6433, 0.965, 0.0701], ["Si", 0.6921, 0.3822, 0.4661], ["O", 0.8708, 0.0678, 0.3912], ["O", 0.6265, 0.0405, 0.7818], ["O", 0.5252, 0.2875, 0.2225], ["O", 0.9769, 0.5924, 0.142], ["O", 0.0878, 0.6158, 0.3221], ["Si", 0.2028, 0.4754, 0.5998], ["O", 0.1213, 0.5801, 0.9413], ["O", 0.3063, 0.8569, 0.2658], ["O", 0.3415, 0.7789, 0.483], ["O", 0.9502, 0.2327, 0.5399], ["O", 0.7603, 0.7335, 0.8354], ["O", 0.3847, 0.2545, 0.0517], ["O", 0.564, 0.2438, 0.6729], ["Ta", 0.6851, 0.1346, 0.6519], ["O", 0.7069, 0.6759, 0.6219], ["O", 0.4487, 0.2028, 0.4726], ["Si", 0.6232, 0.7524, 0.2794], ["O", 0.3118, 0.4069, 0.5537], ["Ta", 0.4518, 0.3323, 0.5939], ["O", 0.8898, 0.9055, 0.7602], ["O", 0.7026, 0.0087, 0.5475], ["O", 0.275, 0.7218, 0.7052], ["O", 0.3547, 0.9272, 0.8412], ["O", 0.7077, 0.3676, 0.3248], ["Ta", 0.6065, 0.4485, 0.2298], ["Si", 0.6639, 0.6894, 0.7566], ["Ta", 0.7358, 0.0004, 0.3699], ["Si", 0.4974, 0.5006, 0.8279], ["O", 0.6388, 0.8075, 0.1492], ["Si", 0.2628, 0.3191, 0.0662], ["O", 0.1972, 0.5969, 0.5094], ["O", 0.1299, 0.8516, 0.4309], ["O", 0.7041, 0.8146, 0.3774], ["O", 0.1334, 0.7768, 0.1401], ["O", 0.086, 0.417, 0.5733], ["Si", 0.9185, 0.2423, 0.6852], ["O", 0.9355, 0.6064, 0.5517], ["Ta", 0.0987, 0.1882, 0.899], ["O", 0.2024, 0.5025, 0.7373], ["O", 0.7681, 0.9283, 0.9655]]}, "run_times": ["r²SCAN and HSE06 on the channel's crystal in our DFT code (8 atoms): 46 s on 16 vCPUs (Intel Xeon).", "melt, quench and vibrations of the glass with PET-MAD, 6 runs (104 atoms): 1,718 to 2,191 s each on 4 vCPUs (AMD EPYC).", "r²SCAN relaxation of the glass in our DFT code, 6 runs (104 atoms): 182 to 539 s each on 16 vCPUs (AMD EPYC, Intel Xeon).", "levels of the glass in our DFT code, once with HSE06 and twice with dielectric-dependent PBE0, 6 runs (104 atoms): 229 to 577 s each on 16 vCPUs (AMD EPYC, Intel Xeon).", "melt and quench of the insulator on the channel with PET-MAD, 10 runs (230 atoms): 850 to 1,255 s each on 16 vCPUs (AMD EPYC, Intel Xeon).", "r²SCAN relaxation of the stack in our DFT code, 10 runs (230 atoms): 237 to 478 s each on 16 vCPUs (AMD EPYC, Intel Xeon)."]}